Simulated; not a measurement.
{"formula": "YCu2InO4", "space_group": "P-3m1", "property": "lattice thermal conductivity", "of": {"temperature_K": 600}, "method": {"name": "the phonons' Boltzmann equation with three-phonon, four-phonon and isotope scattering, and wave-like tunnelling between branches, on forces from r²SCAN", "program": "The DFT code, phono3py 4.13 and FourPhonon 1.3, with our own scripts for the force constants", "known_error": "Our test against measurement left out runs that failed such a check."}, "notes": ["The crystal is taken as perfectly ordered, and any mixing of its elements on one kind of site, as in a solid solution, would usually lower the conductivity, and greatly if their masses differ widely.", "An element's sites are numbered in the order in which the structure lists them.", "Wavevectors q are in the reciprocal axes of the conventional cell.", "The remaining notes are on the crystal's structure and ground state.", "r²SCAN binds monovalent Cu in oxides too weakly against divalent Cu and the metal, by about 0.1 eV for each Cu atom in our test against measurement. So it makes Cu₂O unstable against CuO and Cu, though the real one is stable.", "r²SCAN puts Cu's and Ag's filled d levels too high, so such a compound's gap is typically 0.8 to 1.5 eV too narrow, and can close."], "caution": "Some of these results are doubtful; see the notes after them.", "values": {"conductivity_W_per_m_K": null}, "structure": {"cell": {"a": 3.428, "c": 11.42}, "sites": [["Y", "1a", 0, 0, 0], ["Cu", "2d", "1/3", "2/3", 0.2528], ["In", "1b", 0, 0, 0.5], ["O", "2d", "1/3", "2/3", 0.0942], ["O", "2d", "1/3", "2/3", 0.4124]], "relaxed_in": "r²SCAN", "starting_structure": "a calculated one from the Open Quantum Materials Database"}, "ground_state": {"method": "r²SCAN", "program": "dft", "energy_above_hull_meV_per_atom": 40, "magnetic_order": "none"}, "notes_on_the_results": {"notes": ["The conductivity isn't settled, since the mesh of phonons is too coarse for it.", "The solution itself came to 5.86 W/(m K), as a mean over directions. That and the figures below may be far off, and count as no values. The force constants were fitted to the forces in 108 randomly displaced supercells, with Born charges found by perturbation theory with r²SCAN.", "By direction, the solution came to 5.60 W/(m K) in the plane of a and b, and 6.38 along c.", "The heat capacity is 2.69 MJ/(m³ K). In displacements as large as classical thermal motion's, the cubic forces are 28% of the harmonic ones. The strongest bonds set that figure, which says little of a loosely held atom. Over all the modes, most of which carry little heat, the phonons' widths are on average 4.5% of their frequencies. Four-phonon collisions make 16% of the scattering of those that carry the heat.", "Half of the heat is carried by phonons below 53 cm⁻¹, and nine tenths below 164, in a spectrum that reaches 728 and whose widest gap runs from 487 to 591. Half is carried by free paths of over 38 nm, in modes that hold 1.0% of the heat capacity. Half is carried by phonons that are faster than 2.8 km/s, and half by those that live longer than 13 ps. These medians follow whichever modes still carry the heat, so more scattering can raise them.", "By frequency, in steps of 25 cm⁻¹ from zero, the shares of the heat are 12, 34, 22, 8, 4, 6, 5, 2 and 1%, with 5% above 225. By branch, counted from the lowest at each wavevector, the first 6 carry 23, 22, 12, 13, 8 and 2%, and the other 18 together 20%.", "These are the 8 modes with the largest shares of the heat on this mesh of 1,445 wavevectors, each with its number of equivalent wavevectors, its frequency, speed and lifetime, and their joint share: branch 1 at q = (1/17, 0, 0), ×6, 12 cm⁻¹, 1.8 km/s, 180 ps, 2.7%; branch 2 at q = (1/17, 0, 0), ×6, 20 cm⁻¹, 2.9 km/s, 61 ps, 2.6%; branch 2 at q = (1/17, 1/17, 1/5), ×12, 38 cm⁻¹, 3.8 km/s, 26 ps, 2.6%; branch 3 at q = (1/17, 0, 0), ×6, 36 cm⁻¹, 5.0 km/s, 20 ps, 2.5%; branch 4 at q = (1/17, 0, 1/5), ×6, 49 cm⁻¹, 5.3 km/s, 20 ps, 2.3%; branch 5 at q = (0, 0, 1/5), ×2, 43 cm⁻¹, 7.3 km/s, 23 ps, 2.0%; branch 2 at q = (1/17, 0, 1/5), ×6, 30 cm⁻¹, 3.3 km/s, 40 ps, 1.8%; branch 2 at q = (0, 1/17, 1/5), ×6, 30 cm⁻¹, 3.3 km/s, 40 ps, 1.8%. The modes nearest Γ also stand for the longer waves that the mesh misses, so their shares, and those of the lowest frequencies, depend on the mesh. The four-phonon rates are sampled at random, so the lifetime and share of a mode that is scattered mostly that way can be far off.", "It would be 21% higher without four-phonon scattering, the same with one isotope of each element, and the same by relaxation times, which treat every collision as resisting the flow. Tunnelling between modes gives 5% of it, or 0.30 W/(m K), which is left out of the shares of the heat above. Our own correction for the longest sound waves, which phono3py's mesh samples poorly, gives 9% of the conductivity. In grains of 100 nm, whose walls scatter every phonon, it is 4.10 W/(m K), or 70% as much. That includes 0.30 W/(m K) of tunnelling, which was calculated again with the walls' scattering added to the modes' widths. Of the heat in those grains, tunnelling aside, half is carried below 67 cm⁻¹ and nine tenths below 188, and the lowest three branches carry 49%. With tunnelling, the conductivity within such a grain is 3.96 W/(m K) along a, 3.96 along b and 4.36 along c. Tunnelling isn't calculated again for the mean values without four-phonon scattering and with one isotope of each element, but is held at 0.30 W/(m K).", "By the fitted force constants, the lowest optical mode at Γ is 38 cm⁻¹, moving the atoms mostly perpendicular to c, with 39% of its kinetic energy on Y, 38% on In and 23% on O (13% on O1); and the lowest mode of the waves that double the cell, at A, is 23 cm⁻¹, moving the atoms mostly perpendicular to c, with 63% of its kinetic energy on In, 19% on Cu and 17% on O (17% on O2). Under 40 cm⁻¹ the fit can be off by tens of cm⁻¹, and can hide a weak instability. A mode can be low because its atoms are heavy, so these shares needn't show which atom is held most loosely.", "At 600 K its phonons are strongly damped. Heat then also shifts their frequencies, which is left out, and can change the value by a third or more.", "A separate calculation of its harmonic spectrum, by frozen waves, found no imaginary mode at its own wavevectors."]}, "run_times": {"this_property": ["Drawing of randomly displaced supercells: 1 s on 4 vCPUs (Intel Xeon).", "r²SCAN single point, 82 runs: from 13 s (24 atoms, 20 k-points) to 35 s (40 atoms, 12 k-points) on 4 vCPUs (AMD EPYC), summing to 32 min.", "r²SCAN single point, 30 runs: from 8 s (32 atoms, 20 k-points) to 18 s (40 atoms, 20 k-points) on 16 vCPUs (AMD EPYC), summing to 6.3 min.", "r²SCAN DFPT permittivity and Born charges with their ground state (8 atoms, 225 k-points, further k-points of its own for the field's response): 21 s on 16 vCPUs (AMD EPYC).", "phono3py and FourPhonon, phonon Boltzmann transport with three-phonon scattering and randomly sampled four-phonon processes, after a fit of force constants to given forces (8 atoms, 1,445 three-phonon q-points): 5.9 min on 16 vCPUs (Intel Xeon).", "Together these used 5.5 vCPU-hours."]}}